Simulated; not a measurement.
{"formula": "GaP", "space_group": "P6_3mc", "property": "point defect", "of": {"defect": "Sn on Ga's site"}, "method": {"name": "DD-RSH-CAM supercell at one k-point, with the atoms held where r²SCAN left them after a search in PBEsol, and corrected for its size", "program": "VASP 6.6.1, with our DFT code for the band gap and the permittivities, and pydefect 0.10.1 for the correction", "known_error": "Seventeen donors' levels were 0.19 eV from measured ones on average, but the six deeper than 0.1 eV were 0.4 off and the worst 1.7."}, "notes": ["Charges from +1 to −3 were calculated, in a supercell of 48 atoms whose images lie 10.0 Å apart. There, at one mean-value k-point, away from Γ, VASP relaxed 18 defect structures with PBEsol, and then, with r²SCAN, the best at each charge that the defect held. A relaxation stops, often at its first step in the second functional, once it is predicted to gain under 4 meV more in the first or 8 meV in the second, and that gain is counted. One that runs out of steps may have up to 50 meV left. The size correction (after Kumagai and Oba) uses a static permittivity of 10.9 to 11.6 by axis.", "Only the nearest neighbours are listed, so longer bonds may be left out.", "The remaining notes are on the crystal's structure and ground state.", "The gap in r²SCAN is typically 20 to 30% too narrow, by our tests."], "structure": {"cell": {"a": 3.844, "c": 6.334}, "sites": [["Ga", "2b", "1/3", "2/3", 0], ["P", "2b", "1/3", "2/3", 0.3739]], "relaxed_in": "r²SCAN", "starting_structure": "a calculated one from the Open Quantum Materials Database"}, "values": {"host_band_gap_eV": 2.29, "stable_charges": [1, -1], "further_charges_may_be_stable": true, "transition_levels": [{"charges": "+1/-1", "above_valence_band_eV": 2.11, "below_conduction_band_eV": 0.18}]}, "ground_state": {"method": "r²SCAN", "program": "our DFT code", "energy_above_hull_meV_per_atom": 10, "magnetic_order": "none"}, "notes_on_the_results": {"notes": ["VASP then ran DD-RSH-CAM on three of the defect's structures and on the perfect cell, with the atoms held. Those are the states that were stable in r²SCAN or might become so, and the hybrid hasn't tested any other charge. The valence-band top is the perfect cell's highest level, moved by r²SCAN's step from its k-point to the true top, and the gap of 2.3 eV is DD-RSH-CAM's by our DFT code. DD-RSH-CAM's share of exact exchange falls from 100% at short range to 11% at long range, which is the inverse of the crystal's electronic permittivity, and is half way between at 0.4 Å.", "As the Fermi level rises through the gap, the defect's charge goes from +1 to −1. (+1/−1) lies 2.11 eV above the valence-band top and 0.18 eV below the conduction-band bottom. It takes more than one electron at once, but there the charge 0 lies 0.01 eV higher, so near that a negative U isn't shown.", "Counting from the valence-band top, the study from r²SCAN's energies, in HSE06's gap of 2.2 eV, has (+1/0) at 1.93 eV; (0/−1) at 2.00 eV. That puts (+1/0) 0.23 eV and (0/−1) 0.17 eV below HSE06's conduction-band bottom.", "At a charge of +1, it has 4 P at 2.49 Å, where Ga had 4 P at 2.36 Å. At a charge of −1, it has 3 P at 2.62 Å, where Ga had 4 P at 2.36 Å (of which 1 P is now 3.20 Å away), and lies 0.4 Å off the site, and one P atom has moved 1.2 Å away from the defect's site.", "The remaining notes are on the crystal's structure and ground state.", "The crystal lies 10 meV per atom above another structure of this formula, a measured one (COD 9008846) in space group F-43m."]}, "run_times": {"this_property": ["Our DFT code, r²SCAN DFPT permittivity and Born charges with their ground state (4 atoms, 245 k-points, 600-point k-mesh for the density and further k-points of its own for the field's response): 7 s on 16 vCPUs (AMD EPYC).", "Our DFT code, RPA@r²SCAN dielectric matrix at one q-point with its ground state (4 atoms, 2×2×2 k-mesh, 727 empty bands, 150 eV screening cutoff): 6 s on 4 vCPUs (AMD EPYC).", "Our DFT code, DD-RSH-CAM single point (4 atoms, 144 k-points): 11 s on 16 vCPUs (AMD EPYC).", "Our DFT code, DD-RSH-CAM's screened stand-in single point with band energies (4 atoms, 144 k-points, bands at 2 k-points): 16 s on 16 vCPUs (AMD EPYC).", "Our DFT code, r²SCAN single point (4 atoms, 144 k-points): 5 s on 4 vCPUs (Intel Xeon Platinum 8375C).", "Our DFT code, HSE06 single point with band energies (4 atoms, 144 k-points, bands at 2 k-points): 13 s on 16 vCPUs (AMD EPYC).", "Our DFT code, r²SCAN single point with band energies (4 atoms, 320 k-points, bands at 4 k-points): 5 s on 4 vCPUs (AMD EPYC).", "Our DFT code, r²SCAN DFPT Γ-point phonons, permittivity and Born charges with their ground state (4 atoms, 245 k-points, 600-point k-mesh for the density and further k-points of its own for the field's response): 34 s on 4 vCPUs (AMD EPYC).", "pydefect, finite-size charge corrections, 22 runs: 2 to 3 s each on 4 vCPUs (AMD EPYC), summing to 51 s.", "Its runs, timed or not, include those on the perfect crystal, and the semilocal search for the defect's structures."]}}